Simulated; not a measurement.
{"formula": "C14H13PS", "space_group": "P2_1", "property": "orbital make-up of the electronic states", "method": {"name": "r²SCAN+rVV10, with Löwdin's projections of the states", "program": "our DFT code", "known_error": "In our tests on 61 crystals, our DFT code and VASP agreed within 0.05 eV on a centre and 1 point on a share nine times in ten, but another choice of orbitals often changes a share by 10 to 60% of itself, and typically moves a centre by 0.1 eV, or by 0.3 for an early metal's d and 0.7 for a metal's p."}, "notes": ["Our DFT code projects the states on free atoms' orbitals, made orthogonal by Löwdin's method, and our own script averages over energy, so counts and shares are approximate.", "A shell's centre is the mean energy of the middle 80% of its filled states, over all its element's atoms, and its marks are the means around their 10% and 90% points. Its count includes its share of the bonds, so a formally empty shell has one too.", "Energies are from the valence-band top, and states are counted down to −12 eV, or −17 for C 2p, P 3p and S 3p. A shell may have gaps between its marks, so its centre is a mean and needn't be a level. Weight in a distant band can pull a mark far out, and the centre too.", "The shares of the highest filled and the lowest empty state are means over any states that are degenerate with them. Those within 0.3 eV can differ, since a flatter band nearby can outweigh that state.", "The rest of the states lies in shells that aren't named, such as most elements' outer s, or in no orbital, as between the atoms.", "The remaining notes are on the crystal's structure and ground state.", "In a crystal of molecules, the gap in r²SCAN+rVV10 was typically 35 to 45% narrower than by G₀W₀ in our tests."], "values": {"filled_shells": {"C 2p": {"electrons_per_atom": 3.1, "centre_eV": null, "lower_mark_eV": null, "upper_mark_eV": -1.1}, "H 1s": {"electrons_per_atom": 0.7, "centre_eV": -5.59, "lower_mark_eV": -9.9, "upper_mark_eV": -2.9}, "P 3p": {"electrons_per_atom": 2.6, "centre_eV": null, "lower_mark_eV": null, "upper_mark_eV": -2.8}, "S 3p": {"electrons_per_atom": 4.7, "centre_eV": -0.89, "lower_mark_eV": -4.3, "upper_mark_eV": 0.0}}, "shares_within_0.3_eV_of_the_valence_band_top_percent": {"S 3p": 79, "C 2p": 15, "H 1s": 1, "P 3p": 1, "the rest": 4}, "shares_within_0.3_eV_of_the_conduction_band_bottom_percent": {"C 2p": 82, "P 3p": 4, "S 3p": 2, "H 1s": 2, "the rest": 10}, "shares_of_the_highest_filled_state_percent": {"S 3p": 79, "C 2p": 16, "H 1s": 1, "the rest": 4}, "shares_of_the_lowest_empty_state_percent": {"C 2p": 83, "P 3p": 4, "H 1s": 2, "S 3p": 1, "the rest": 10}}, "structure": {"cell": {"a": 8.244, "b": 9.033, "c": 8.739, "beta": 115.53}, "sites": [["C", "2a", 0.0195, 0, 0.2711], ["C", "2a", 0.0309, 0.0043, 0.9361], ["C", "2a", 0.0394, 0.0934, 0.4049], ["C", "2a", 0.0771, 0.5811, 0.5185], ["C", "2a", 0.1162, 0.3929, 0.7845], ["C", "2a", 0.1534, 0.9187, 0.8754], ["C", "2a", 0.2125, 0.4751, 0.5744], ["C", "2a", 0.2317, 0.3809, 0.7074], ["C", "2a", 0.2598, 0.8103, 0.0136], ["C", "2a", 0.2734, 0.8457, 0.1748], ["C", "2a", 0.3386, 0.6806, -0.0077], ["C", "2a", 0.3629, 0.7536, 0.3137], ["C", "2a", 0.4228, 0.5856, 0.1295], ["C", "2a", 0.4359, 0.6218, 0.2895], ["H", "2a", -0.0116, 0.1125, 0.8775], ["H", "2a", 0.0621, 0.6555, 0.4159], ["H", "2a", 0.0891, 0.4386, 0.0881], ["H", "2a", 0.0746, 0.8618, 0.7559], ["H", "2a", 0.1369, 0.3217, 0.8915], ["H", "2a", 0.1445, 0.1765, 0.4464], ["H", "2a", 0.2436, 0.9953, 0.8524], ["H", "2a", 0.3038, 0.4656, 0.5153], ["H", "2a", 0.3381, 0.2992, 0.7524], ["H", "2a", 0.3315, 0.6521, 0.869], ["H", "2a", 0.3745, 0.7819, 0.4387], ["H", "2a", 0.4758, 0.4808, 0.1106], ["H", "2a", 0.5038, 0.5481, 0.3962], ["P", "2a", 0.1638, 0.0205, 0.1647], ["S", "2a", 0.3233, 0.1934, 0.2386]], "relaxed_in": "r²SCAN+rVV10", "starting_structure": "a measured one from the Crystallography Open Database"}, "ground_state": {"method": "r²SCAN+rVV10", "program": "our DFT code", "energy_above_hull_meV_per_atom": 120, "magnetic_order": "none"}, "notes_on_the_results": {"notes": ["Part of C 2p lies far down, among the s bands, which pull its lower mark down to −11.0 eV, and can pull its centre too, which comes out at −4.99 eV, so neither is given as a value.", "Part of P 3p lies far down, among the s bands, which pull its lower mark down to −12.5 eV, and can pull its centre too, which comes out at −6.01 eV, so neither is given as a value."]}, "run_times": {"this_property": ["Our DFT code, r²SCAN+rVV10 single point with density of states (58 atoms, 48 k-points, 336-point k-mesh for the density of states): 5.9 min on 16 vCPUs (Intel Xeon)."]}}